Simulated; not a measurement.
{"formula": "YTaO4", "space_group": "C2/c", "property": "point defect", "of": {"defect": "interstitial Ta"}, "method": {"name": "DD-RSH-CAM supercell at one k-point, with the atoms held where r²SCAN left them after a search in PBEsol, and corrected for its size", "program": "VASP 6.6.1, with our DFT code for the band gap and the permittivities, and pydefect 0.10.1 for the correction", "known_error": "This sort of defect wasn't checked systematically, but donors' levels deeper than 0.1 eV were 0.4 eV from measured ones on average, and anion vacancies' 0.2 eV."}, "notes": ["Charges from +5 to −1 were calculated, in a supercell of 60 atoms whose images lie 9.8 Å apart. There, at one mean-value k-point, away from Γ, VASP relaxed 20 defect structures with PBEsol, and then, with r²SCAN, the best at each charge that the defect held. A relaxation stops, often at its first step in the second functional, once it is predicted to gain under 4 meV more in the first or 8 meV in the second, and that gain is counted. One that runs out of steps may have up to 50 meV left. The size correction (after Kumagai and Oba) uses a static permittivity of 13 to 29 by axis.", "Each charge's spin was chosen in PBEsol, at a k-point that splits degenerate levels, so a higher one may be the true one. Only its likeliest places were calculated, so a lower one may have been missed. Only the nearest neighbours are listed, so longer bonds may be left out.", "The remaining notes are on the crystal's structure and ground state.", "In a wide-gap oxide of Ti, V, Nb, Ta, Mo or W, the gap in r²SCAN is typically 0 to 15% below the measured edge of absorption, by our tests."], "caution": "Some of these results are doubtful; see the notes after them.", "structure": {"cell": {"a": 6.99, "b": 10.966, "c": 5.06, "beta": 130.65}, "sites": [["Y", "4e", 0, 0.1314, 0.25], ["Ta", "4e", 0, 0.6018, 0.25], ["O", "8f", 0.1575, 0.2903, 0.6607], ["O", "8f", 0.2426, 0.4686, 0.2118]], "relaxed_in": "r²SCAN", "starting_structure": "a calculated one from the Materials Project"}, "values": {"host_band_gap_eV": 6.98, "stable_charges": [5, 4, 3, 1, 0, -1], "further_charges_may_be_stable": true, "transition_levels": [{"charges": "+5/+4", "above_valence_band_eV": 3.73, "below_conduction_band_eV": 3.25}, {"charges": "+4/+3", "above_valence_band_eV": 3.78, "below_conduction_band_eV": 3.2}, {"charges": "+3/+1", "above_valence_band_eV": 4.43, "below_conduction_band_eV": 2.55}, {"charges": "+1/0", "above_valence_band_eV": 5.27, "below_conduction_band_eV": 1.71}, {"charges": "0/-1", "above_valence_band_eV": 5.52, "below_conduction_band_eV": 1.46}]}, "ground_state": {"method": "r²SCAN", "program": "our DFT code", "energy_above_hull_meV_per_atom": 0, "magnetic_order": "none"}, "notes_on_the_results": {"notes": ["VASP then ran DD-RSH-CAM on seven of the defect's structures and on the perfect cell, with the atoms held. Those are the states that were stable in r²SCAN or might become so, and the hybrid hasn't tested any other charge. The valence-band top is the perfect cell's highest level, moved by r²SCAN's step from its k-point to the true top, and the gap of 7.0 eV is DD-RSH-CAM's by our DFT code. These values leave out spin–orbit coupling, which hardly changes the ground state's gap. DD-RSH-CAM's share of exact exchange falls from 100% at short range to 23% at long range, which is the inverse of the crystal's electronic permittivity, and is half way between at 0.3 Å. Where a band edge is made of d levels whose shell isn't full, DD-RSH-CAM's gap can be far too wide: by 1 to 3 eV in the monoxides from MnO to NiO (Liu et al., 2020, J. Phys.: Condens. Matter 32, 015502). In our tests it is 0.7 eV too wide in TiO₂, whose shell is empty, and in LiCoO₂, whose cobalt has no moment, it is 6.5 eV where HSE06 gives 4.2.", "As the Fermi level rises through the gap, the defect's charge goes from +5 to +4, then +3, then +1, then 0, then −1. (+5/+4) lies 3.73 eV above the valence-band top and 3.25 eV below the conduction-band bottom. (+4/+3) lies 3.78 eV above the valence-band top and 3.20 eV below the conduction-band bottom. (+3/+1) lies 4.43 eV above the valence-band top and 2.55 eV below the conduction-band bottom. It takes more than one electron at once, but there the charge +2 lies 0.04 eV higher, so near that a negative U isn't shown. (+1/0) lies 5.27 eV above the valence-band top and 1.71 eV below the conduction-band bottom. (0/−1) lies 5.52 eV above the valence-band top and 1.46 eV below the conduction-band bottom.", "Counting from the valence-band top, the study from r²SCAN's energies, in HSE06's gap of 5.7 eV, has (+5/+3) at 3.06 eV; (+3/+2) at 3.62 eV; (+2/+1) at 3.62 eV; (+1/0) at 4.39 eV; (0/−1) at 4.71 eV. That puts (+5/+3) 2.65 eV, (+3/+2) 2.09 eV, (+2/+1) 2.09 eV, (+1/0) 1.32 eV and (0/−1) 1.01 eV below HSE06's conduction-band bottom.", "At a charge of +3, it has 6 O at 1.96 to 2.25 Å. At a charge of +4, with one unpaired electron and 67% of the atoms' spin on one Ta, it has 6 O at 1.98 to 2.10 Å. At a charge of +1, it has 6 O at 2.04 to 2.27 Å. At a charge of +5, it has 6 O at 1.86 to 2.05 Å, and one Ta atom has moved 0.9 Å away from it. At a charge of 0, with one unpaired electron and 83% of the atoms' spin on three Ta, it has 6 O at 2.10 to 2.25 Å.", "At a charge of +5, DD-RSH-CAM leaves a force of 0.9 eV/Å, net of any in the perfect cell, on an atom, so that state might gain up to some tenths of an eV by relaxing.", "Where Ta has a partly filled d or f shell, its levels are less sure, since its structures and spins are r²SCAN's, and a hybrid too can misplace such a shell. At a charge of +5 the correction for the cell's size is 3.7 eV. It takes the charge as a point, and hasn't been tested here at so high a charge, so what rests on that state is less sure than usual.", "The charge +4 is stable by only 0.02 eV, which is within this method's error, so it may not be stable at all.", "Another form of this crystal is 4 meV per atom lower, so this one may be unstable to a distortion that this supercell can't hold."]}, "run_times": {"this_property": ["Our DFT code, r²SCAN DFPT permittivity and Born charges with their ground state (12 atoms, 75 k-points, further k-points of its own for the field's response): 6 s on 16 vCPUs (AMD EPYC).", "Our DFT code, RPA@r²SCAN dielectric matrix at one q-point with its ground state (12 atoms, 4 k-points, 1,321 empty bands, 150 eV screening cutoff): 15 s on 16 vCPUs (AMD EPYC).", "Our DFT code, DD-RSH-CAM single point (12 atoms, 45 k-points): 22 s on 16 vCPUs (AMD EPYC).", "Our DFT code, DD-RSH-CAM's screened stand-in single point with band energies (12 atoms, 45 k-points, bands at 4 k-points): 56 s on 16 vCPUs (Intel Xeon).", "Our DFT code, r²SCAN single point (12 atoms, 75 k-points): 8 s on 4 vCPUs (AMD EPYC).", "Our DFT code, HSE06 single point with band energies (12 atoms, 45 k-points, bands at 4 k-points): 39 s on 16 vCPUs (AMD EPYC).", "Our DFT code, r²SCAN single point with band energies (12 atoms, 147 k-points, bands at 4 k-points): 11 s on 4 vCPUs (AMD EPYC).", "Our DFT code, r²SCAN DFPT Γ-point phonons, permittivity and Born charges with their ground state (12 atoms, 75 k-points, further k-points of its own for the field's response): 18 s on 16 vCPUs (AMD EPYC).", "pydefect, finite-size charge corrections, 29 runs: 2 to 3 s each on 4 vCPUs (AMD EPYC), summing to 66 s.", "Its runs, timed or not, include those on the perfect crystal, and the semilocal search for the defect's structures."]}}